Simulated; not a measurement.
{"formula": "La2MoC2", "space_group": "Pnma", "property": "relaxed structure and formation energy", "method": {"name": "r²SCAN", "program": "dft", "known_error": "On alloys and other crystals with few anions or none in our tests, it missed measured formation enthalpies by 0.05 eV per atom and volumes by 1.5% on average. Its competing phases and elements may have used any of our builds. Put on one zero, their energies agreed within 0.13 meV per atom in nine of ten, but about one magnetic run in fifty ended in another state."}, "notes": ["A learned potential took the relaxation's first steps, and DFT finished it. No distortion of lower symmetry was looked for, except any that an order of spins or orbitals brings, so the crystal may be unstable against one.", "The hull is built from a list of measured and predicted phases of these elements, in the same method. Most of those were relaxed by a learned potential and then loosely by DFT, which in a few left the potential's cell as it was.", "In our tests the cohesive energies of 22 transition metals missed by 0.4 eV per atom on average, and a compound carries its elements' errors in proportion.", "The states at the Fermi level are averaged over about 0.1 eV.", "A label such as La1 counts that element's sites, in the structure's order.", "The formation energy is relative to double hcp La, bcc Mo and graphite."], "values": {"formation_energy_eV_per_atom": -0.235, "energy_above_hull_meV_per_atom": 34, "cohesive_energy_eV_per_atom": 5.98, "band_gap_eV": 0.0, "states_at_fermi_level_per_eV_per_atom": 0.51, "unenhanced_sommerfeld_coefficient_mJ_per_K2_per_mol_of_atoms": 1.21, "density_g_per_cm3": 6.63, "volume_Å3_per_atom": 19.94, "magnetic_order": "none", "dimensions_of_bonding": 3, "is_polar": false, "nearest_neighbours_Å": {"Mo–C": 1.93, "La–C": 2.68}, "neighbours": {"La1": "4 C (1 at 2.68, 2 at 2.77 and 1 at 3.11 Å), 4 Mo (2 at 3.36 and 2 at 3.54 Å) and 8 La at 3.50 to 4.02 Å", "La2": "5 C (1 at 2.71, 3 at 2.76 and 1 at 2.80 Å), 5 Mo at 3.25 to 3.79 Å and 8 La at 3.64 to 4.02 Å", "Mo": "3 C (1 at 1.93, 1 at 2.00 and 1 at 2.09 Å) and 8 La at 3.25 to 3.54 Å [MoC₃ trigonal plane]", "C1": "1 Mo at 1.93 Å and 5 La at 2.68 to 3.11 Å", "C2": "2 Mo at 2.00 and 2.09 Å (173° apart) and 4 La (1 at 2.71, 1 at 2.76 and 2 at 2.77 Å)"}, "lowest_mixture_of_other_formulas": [{"formula": "La2Mo2C3", "space_group": "P2_1/c", "share_of_atoms": 0.7, "formation_energy_eV_per_atom": -0.287, "structure_is_by_analogy": true}, {"formula": "La2C", "space_group": "R-3m", "share_of_atoms": 0.3, "formation_energy_eV_per_atom": -0.223, "structure_is_by_analogy": true}], "energy_above_that_mixture_meV_per_atom": 33}, "structure": {"cell": {"a": 6.84, "b": 5.508, "c": 10.583}, "sites": [["La", "4c", 0.032, 0.25, 0.2155], ["La", "4c", 0.1911, 0.25, 0.5491], ["Mo", "4c", 0.226, 0.25, 0.8558], ["C", "4c", 0.3011, 0.25, 0.0313], ["C", "4c", 0.4611, 0.25, 0.7427]], "relaxed_in": "r²SCAN", "before_relaxation": {"source": "a calculated one from the Alexandria database", "space_group": "Pnma", "cell": {"a": 6.858, "b": 5.492, "c": 10.54}, "sites": [["La", "4c", 0.0302, 0.25, 0.2163], ["La", "4c", 0.19, 0.25, 0.5496], ["Mo", "4c", 0.224, 0.25, 0.8579], ["C", "4c", 0.3049, 0.25, 0.0351], ["C", "4c", 0.4588, 0.25, 0.7429]]}}, "notes_on_the_results": {"notes": ["Through its 4 C, La1 shares edges with 4 La, and corners with 6 La (La–C–La 74 to 168°) and 6 Mo. Through its 5 C, La2 shares edges with 6 La and 2 Mo, and corners with 6 La (La–C–La 77 to 173°) and 3 Mo. Through its 3 C, Mo shares edges with 2 La, and corners with 9 La and 2 Mo (Mo–C–Mo 173°).", "The crystal lies 34 meV per atom above another structure of this formula, one built by analogy with a form of Pr₂MoC₂, in space group P4_2/mnm. That structure has a formation energy of −0.269 eV per atom and 18.2 Å³ per atom, and is listed with 20 atoms in its primitive cell. On its own mesh of k-points, that structure's gap is zero in r²SCAN.", "No lower state came from starting with parallel or opposed spins."]}, "run_times": {"relaxation_and_ground_state": ["The learned potential PET-MAD, first guess at the structure, which DFT may not use (20 atoms): 14 s on 4 vCPUs (Intel Xeon).", "r²SCAN single point, 3 runs (20 atoms): from 29 s (80 k-points, light settings) to 50 s (36 k-points, spin-polarised) on 4 vCPUs (Intel Xeon), summing to 1.8 min.", "r²SCAN single point, 9 runs: from 22 s (20 atoms, 80 k-points, spin-polarised, light settings) to 51 s (40 atoms, 48 k-points, spin-polarised, light settings) on 16 vCPUs (Intel Xeon), summing to 4.7 min.", "r²SCAN relaxation (20 atoms, 108 k-points, 6 steps): 32 s on 16 vCPUs (Intel Xeon).", "r²SCAN single point with band energies (20 atoms, 120 k-points, bands at 135 k-points): 40 s on 16 vCPUs (Intel Xeon).", "Together these used 1.7 vCPU-hours."]}}